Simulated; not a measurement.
{"material": "amorphous SiO₂/largely crystalline HfO₂ with an oxide layer of 75% Pb and 25% Ce", "family": "dipole layers between amorphous silica and largely crystalline hafnia", "design": {"dopant": "Pb", "codopant": "Ce", "share": 25}, "added_cations_1e14_per_cm2": {"Ce": 1.81, "Pb": 5.44}, "method": "Learned potentials made this structure. NEP89 quenched the two films, and PET-MAD relaxed them, and then, with every mass set to 25 u, melted the middle of the stack at 5000 K, held it at 3200 K for 4.5 ps, cooled it to 1400 K in 9 ps and then to 100 K, and relaxed it. r²SCAN at 500 eV (PAW, Γ point, dipole correction) then relaxed it for up to 12 steps, towards 0.12 eV/Å. Atoms tagged 0 stayed where the potentials put them, and those tagged 2 moved as one body. The undoped stacks' and crystalline oxides' values were calculated beforehand in the DFT code, with the same PAW files. A threshold shift is the vacuum step of a blank, which is the same stack with a layer of HfO₂, less this stack's.", "check_against_measurements": "This method missed its check: for six elements, differences between mean shifts were 0.32 V off, where 0.25 was allowed and predicting no change gives 0.44. That supports a large change's direction, and not its size. The other quantities are unchecked. No measured shift was compared for Ce. No measured shift was compared for Pb.", "limits": "There is no silicon channel, gate metal or fixed charge, and the layer was put at the interface by hand. The potentials have no explicit long-range electrostatics. PET-MAD's energies favour large dipoles more than r²SCAN's do, so it probably exaggerates differences between layers. The slab's free faces can set its gap. The melt's height is fixed by an assumed volume for each oxide, which the added thickness mostly repeats.", "note": "This is one small glass. Its step scatters from glass to glass by 0.6 to 1.2 V, depending on the layer, so only the mean of many is a prediction. A state's shares are as the DFT code divides it among the atoms, and another division would give other shares.", "zero_of_the_shifts": "The blank only adds HfO₂ to HfO₂, which should shift nothing, yet its vacuum step lies 0.26 ± 0.05 V from that of the stack with no layer, for an unknown cause. So the zero of these shifts is unsure by about that much, and those from the blank were mostly more negative than the measured ones.", "threshold_shift_of_all_cells_V": {"mean": -0.707, "standard_error": 0.065, "cells": 122, "mean_from_the_stack_with_no_layer": -0.448}, "left_out_of_the_mean_because": "the gap was under 0.2 eV", "r2SCAN": {"vacuum_step_hafnia_less_silica_eV": 0.231, "slab_gap_eV": 0.05, "highest_filled_state_shares": {"Si": 0.0, "O": 0.95, "Hf": 0.04, "Pb": 0.0, "Ce": 0.0}, "lowest_empty_state_shares": {"Si": 0.0, "O": 0.03, "Hf": 0.0, "Pb": 0.0, "Ce": 0.96}, "threshold_shift_V": -1.847, "largest_force_left_eV_per_angstrom": 0.101, "dopants": {"Ce": {"effective_coordination_number": 4.49, "oxygen_bond_angstrom": 2.192, "share_of_its_oxygens_on_Si": 0.7, "share_of_its_oxygens_on_Hf": 0.4}, "Pb": {"effective_coordination_number": 2.77, "oxygen_bond_angstrom": 2.302, "share_of_its_oxygens_on_Si": 0.47, "share_of_its_oxygens_on_Hf": 0.53}}, "Si_O_Si_bridges": 40, "oxygens_on_one_Si": 16, "O_O_bonds": 0}, "structure_from_the_learned_potentials": {"cell_angstrom": [10.5, 10.5, 30.0], "elements": "Si O Si O O O O O O Si O O O O Si Si O Si O Si O O O O Si O Si Si O O Si O O Si Si Si O O O Si O Si O O O Si Si Si Si O O O O O O O O O O O Si Si O O Si O O Si O O O O Hf O O O O O O O O O O O Hf Hf Hf O Hf O O O O O Hf Hf O O Hf O Hf O O O Hf O O O O Hf Hf O O Hf O O O O Hf Hf O O Hf Hf O O Hf O O Hf O O O Hf Hf O O O Hf O Hf O Hf O O O Pb O Ce O Pb Pb Ce O Pb O O O Pb O Pb O", "tags": "111010101100101011100001100001100000100110101101111001101110001000011100111121222112111212221112212122221211222122212111211211122111122112212222111111111111111111", "positions_angstrom": [[3.515, 2.176, 14.583], [2.589, 1.908, 11.77], [10.416, 7.691, 11.53], [9.895, 1.526, 6.391], [6.19, 4.212, 14.876], [2.95, 8.216, 5.669], [3.142, 0.614, 14.348], [3.954, 6.67, 9.094], [6.51, 6.156, 18.53], [6.238, 8.591, 13.811], [7.539, 0.433, 5.623], [5.524, 9.154, 5.594], [1.331, 4.296, 11.926], [8.316, 4.594, 8.035], [6.909, 0.185, 11.644], [4.426, 3.384, 8.917], [7.371, 10.219, 17.443], [6.892, 5.358, 8.718], [6.76, 9.32, 12.449], [0.412, 2.685, 6.934], [1.203, 8.597, 7.58], [1.874, 0.763, 8.559], [1.94, 2.366, 6.518], [6.322, 6.768, 8.104], [7.277, 3.177, 15.438], [10.326, 4.081, 6.369], [7.068, 9.426, 6.064], [8.041, 10.284, 8.664], [0.317, 2.795, 8.563], [5.535, 8.355, 10.186], [6.416, 0.147, 16.227], [9.375, 7.399, 7.615], [2.1, 6.208, 7.163], [9.219, 7.242, 5.997], [4.06, 9.236, 6.324], [2.875, 1.327, 7.369], [2.176, 3.063, 14.151], [3.12, 4.274, 8.589], [8.546, 5.795, 5.672], [8.925, 2.382, 12.853], [0.073, 2.107, 12.826], [1.636, 7.568, 6.391], [4.84, 10.46, 16.644], [5.764, 4.244, 8.564], [7.906, 3.8, 16.776], [4.288, 2.055, 11.773], [8.265, 1.59, 6.5], [5.132, 7.756, 8.776], [2.081, 5.732, 11.51], [5.38, 0.84, 11.515], [7.633, 10.355, 10.205], [0.289, 7.352, 5.464], [3.415, 0.221, 6.325], [7.483, 5.467, 10.183], [4.554, 2.567, 13.299], [9.588, 9.929, 8.328], [8.735, 3.438, 11.645], [4.539, 3.052, 10.518], [1.034, 8.33, 15.6], [7.849, 1.303, 8.078], [10.303, 8.498, 8.378], [2.657, 5.803, 8.638], [1.581, 5.806, 9.881], [7.112, 9.356, 7.696], [8.732, 4.411, 6.491], [4.313, 8.902, 7.875], [8.168, 8.371, 5.463], [1.532, 2.837, 12.7], [9.952, 8.79, 12.571], [0.049, 8.244, 9.962], [4.19, 2.051, 8.014], [7.878, 3.098, 5.998], [6.183, 7.035, 20.315], [3.615, 5.939, 11.829], [0.834, 5.927, 20.783], [6.713, 1.656, 15.714], [0.772, 4.286, 24.536], [9.737, 3.198, 18.532], [4.273, 4.286, 24.536], [0.773, 9.535, 24.537], [9.525, 1.876, 22.527], [2.171, 2.808, 18.436], [7.982, 8.425, 20.046], [7.773, 9.534, 24.536], [1.136, 9.821, 19.332], [5.994, 2.493, 20.342], [0.718, 4.647, 18.95], [4.274, 9.534, 24.536], [7.857, 4.498, 18.648], [6.024, 9.852, 22.717], [6.022, 1.879, 22.527], [9.524, 9.851, 22.716], [3.372, 7.49, 16.439], [4.135, 2.966, 20.775], [9.572, 1.97, 20.264], [2.522, 8.384, 24.107], [4.27, 7.094, 24.474], [5.904, 3.694, 18.761], [9.524, 3.135, 24.109], [7.71, 0.753, 20.746], [4.274, 5.719, 23.006], [7.775, 4.285, 24.537], [7.776, 7.093, 24.477], [4.275, 1.845, 24.484], [9.622, 7.297, 20.297], [2.523, 4.604, 22.718], [5.456, 1.037, 19.099], [2.152, 0.125, 17.179], [9.524, 4.599, 22.714], [6.024, 3.134, 24.11], [9.524, 8.384, 24.108], [7.826, 5.995, 20.948], [0.773, 7.093, 24.481], [4.275, 0.472, 23.011], [2.518, 7.13, 22.523], [0.735, 5.418, 17.041], [0.774, 1.844, 24.482], [5.415, 8.795, 19.827], [3.663, 1.254, 17.816], [1.478, 7.196, 17.316], [2.525, 1.882, 22.528], [2.896, 0.527, 19.63], [2.514, 7.101, 20.383], [2.523, 3.136, 24.111], [10.098, 0.619, 18.733], [0.032, 8.138, 18.451], [2.327, 2.25, 20.482], [6.025, 4.602, 22.718], [6.024, 7.127, 22.525], [6.884, 9.981, 19.356], [0.626, 3.314, 20.625], [2.471, 5.805, 18.814], [0.738, 0.741, 20.939], [7.775, 0.469, 23.009], [0.773, 5.721, 23.007], [4.617, 8.474, 13.71], [4.332, 6.238, 20.855], [7.774, 1.843, 24.479], [0.775, 0.472, 23.01], [7.92, 3.275, 20.306], [7.776, 5.718, 23.007], [9.527, 7.127, 22.525], [6.023, 8.384, 24.107], [2.525, 9.856, 22.719], [9.556, 6.326, 11.432], [9.468, 5.733, 19.007], [3.771, 8.409, 11.556], [0.806, 8.509, 20.826], [3.11, 9.24, 15.458], [1.36, 7.092, 12.072], [9.454, 8.395, 14.706], [0.24, 1.87, 16.964], [9.538, 4.683, 10.182], [6.962, 7.171, 13.96], [4.68, 5.153, 17.427], [7.978, 1.117, 12.451], [2.558, 8.382, 18.869], [3.863, 2.499, 16.113], [0.442, 1.094, 9.98], [8.493, 2.934, 14.301], [6.142, 5.317, 12.962], [6.699, 9.599, 15.007]]}, "structure_after_r2SCAN": {"cell_angstrom": [10.5, 10.5, 30.0], "elements": "Si O Si O O O O O O Si O O O O Si Si O Si O Si O O O O Si O Si Si O O Si O O Si Si Si O O O Si O Si O O O Si Si Si Si O O O O O O O O O O O Si Si O O Si O O Si O O O O Hf O O O O O O O O O O O Hf Hf Hf O Hf O O O O O Hf Hf O O Hf O Hf O O O Hf O O O O Hf Hf O O Hf O O O O Hf Hf O O Hf Hf O O Hf O O Hf O O O Hf Hf O O O Hf O Hf O Hf O O O Pb O Ce O Pb Pb Ce O Pb O O O Pb O Pb O", "tags": "111010101100101011100001100001100000100110101101111001101110001000011100111121222112111212221112212122221211222122212111211211122111122112212222111111111111111111", "positions_angstrom": [[3.806, 2.166, 14.487], [2.723, 1.901, 11.751], [10.449, 7.671, 11.57], [9.895, 1.526, 6.391], [6.423, 4.297, 14.978], [2.95, 8.216, 5.669], [3.582, 0.598, 14.156], [3.954, 6.67, 9.094], [7.062, 6.151, 18.286], [6.635, 8.53, 13.704], [7.539, 0.433, 5.623], [5.524, 9.154, 5.594], [1.481, 4.291, 11.963], [8.316, 4.594, 8.035], [7.034, 0.204, 11.641], [4.426, 3.384, 8.917], [7.924, 10.227, 17.164], [6.89, 5.354, 8.733], [6.96, 9.27, 12.3], [0.412, 2.685, 6.934], [1.203, 8.597, 7.58], [1.874, 0.763, 8.559], [1.94, 2.366, 6.518], [6.318, 6.751, 8.09], [7.632, 3.277, 15.305], [10.326, 4.081, 6.369], [7.068, 9.426, 6.064], [8.041, 10.284, 8.664], [0.317, 2.795, 8.563], [5.584, 8.348, 10.154], [6.9, 0.186, 16.016], [9.375, 7.399, 7.615], [2.1, 6.208, 7.163], [9.219, 7.242, 5.997], [4.06, 9.236, 6.324], [2.875, 1.327, 7.369], [2.371, 2.96, 14.154], [3.12, 4.274, 8.589], [8.546, 5.795, 5.672], [9.1, 2.405, 12.662], [0.23, 2.1, 12.816], [1.636, 7.568, 6.391], [5.34, 10.501, 16.456], [5.764, 4.244, 8.564], [8.477, 3.844, 16.528], [4.415, 2.062, 11.748], [8.265, 1.59, 6.5], [5.133, 7.748, 8.768], [2.162, 5.741, 11.517], [5.511, 0.849, 11.518], [7.713, 10.397, 10.194], [0.289, 7.352, 5.464], [3.415, 0.221, 6.325], [7.543, 5.485, 10.172], [4.747, 2.717, 13.196], [9.588, 9.929, 8.328], [9.058, 3.204, 11.248], [4.62, 3.045, 10.484], [1.504, 8.336, 15.422], [7.849, 1.303, 8.078], [10.303, 8.498, 8.378], [2.657, 5.803, 8.638], [1.59, 5.791, 9.884], [7.112, 9.356, 7.696], [8.732, 4.411, 6.491], [4.313, 8.902, 7.875], [8.168, 8.371, 5.463], [1.699, 2.822, 12.707], [10.022, 8.773, 12.611], [-0.001, 8.166, 9.956], [4.19, 2.051, 8.014], [7.878, 3.098, 5.998], [6.738, 7.046, 20.07], [3.7, 5.966, 11.774], [1.378, 5.911, 20.551], [7.203, 1.701, 15.504], [1.332, 4.271, 24.29], [10.263, 3.166, 18.305], [4.834, 4.272, 24.29], [1.333, 9.52, 24.291], [10.085, 1.862, 22.281], [2.682, 2.792, 18.246], [8.554, 8.428, 19.811], [8.334, 9.519, 24.29], [1.678, 9.81, 19.101], [6.556, 2.476, 20.112], [1.262, 4.604, 18.735], [4.835, 9.52, 24.29], [8.403, 4.512, 18.451], [6.584, 9.837, 22.471], [6.582, 1.864, 22.281], [10.085, 9.837, 22.47], [3.843, 7.387, 16.187], [4.689, 2.957, 20.489], [10.105, 1.95, 20.053], [3.083, 8.37, 23.861], [4.83, 7.08, 24.228], [6.48, 3.658, 18.504], [10.085, 3.12, 23.863], [8.264, 0.746, 20.506], [4.834, 5.705, 22.76], [8.336, 4.27, 24.291], [8.336, 7.078, 24.231], [4.835, 1.83, 24.238], [10.176, 7.272, 20.069], [3.084, 4.589, 22.472], [6.032, 1.022, 18.864], [2.661, 0.133, 17.015], [10.085, 4.584, 22.468], [6.584, 3.12, 23.864], [10.085, 8.369, 23.862], [8.383, 5.979, 20.675], [1.334, 7.078, 24.235], [4.836, 0.458, 22.765], [3.078, 7.116, 22.277], [1.255, 5.349, 16.795], [1.335, 1.829, 24.236], [5.994, 8.803, 19.534], [4.187, 1.265, 17.678], [1.99, 7.125, 17.094], [3.086, 1.867, 22.283], [3.451, 0.509, 19.453], [3.058, 7.09, 20.142], [3.084, 3.122, 23.865], [10.584, 0.57, 18.522], [0.562, 8.114, 18.214], [2.861, 2.247, 20.278], [6.585, 4.587, 22.473], [6.585, 7.113, 22.279], [7.474, 9.976, 19.103], [1.156, 3.306, 20.415], [2.966, 5.794, 18.583], [1.287, 0.735, 20.69], [8.335, 0.455, 22.763], [1.334, 5.707, 22.761], [5.026, 8.278, 13.668], [4.89, 6.247, 20.586], [8.334, 1.828, 24.233], [1.336, 0.457, 22.764], [8.472, 3.277, 20.095], [8.336, 5.704, 22.761], [10.087, 7.112, 22.279], [6.584, 8.37, 23.861], [3.085, 9.841, 22.474], [9.628, 6.264, 11.506], [10.03, 5.72, 18.756], [3.945, 8.388, 11.652], [1.365, 8.497, 20.586], [3.586, 9.24, 15.38], [1.422, 7.094, 12.047], [9.83, 8.316, 14.85], [0.679, 1.823, 16.75], [9.649, 4.791, 10.063], [7.431, 7.153, 13.876], [5.197, 5.121, 17.231], [8.113, 1.134, 12.437], [3.094, 8.367, 18.611], [4.266, 2.501, 15.97], [0.442, 1.086, 10.0], [8.589, 3.256, 13.919], [6.359, 5.363, 13.03], [7.125, 9.624, 14.799]]}, "run_times": ["melt and quench of 2 cells with the learned potential PET-MAD, 64 runs (162 atoms): 2,190 to 7,304 s each on 4 vCPUs (AMD EPYC, Intel Xeon).", "r²SCAN relaxation, 128 runs (162 atoms): 320 to 14,587 s each on 16 vCPUs (AMD EPYC, Intel Xeon).", "HSE06 single point, 3 runs (162 atoms): 591 to 923 s each on 16 vCPUs (AMD EPYC)."]}